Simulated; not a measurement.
{"material": "amorphous SiO₂/largely crystalline HfO₂ with an oxide layer of 75% Ba and 25% Sc", "family": "dipole layers between amorphous silica and largely crystalline hafnia", "design": {"dopant": "Ba", "codopant": "Sc", "share": 25}, "added_cations_1e14_per_cm2": {"Ba": 5.44, "Sc": 1.81}, "method": "Learned potentials made this structure. NEP89 quenched the two films, and PET-MAD relaxed them, and then, with every mass set to 25 u, melted the middle of the stack at 5000 K, held it at 3200 K for 4.5 ps, cooled it to 1400 K in 9 ps and then to 100 K, and relaxed it. r²SCAN at 500 eV (PAW, Γ point, dipole correction) then relaxed it for up to 12 steps, towards 0.12 eV/Å. Atoms tagged 0 stayed where the potentials put them, and those tagged 2 moved as one body. The undoped stacks' and crystalline oxides' values were calculated beforehand in the DFT code, with the same PAW files. A threshold shift is the vacuum step of a blank, which is the same stack with a layer of HfO₂, less this stack's.", "check_against_measurements": "This method missed its check: for six elements, differences between mean shifts were 0.32 V off, where 0.25 was allowed and predicting no change gives 0.44. That supports a large change's direction, and not its size. The other quantities are unchecked. No measured shift was compared for Ba. Measured with Sc alone, in other stacks: −0.05 V for a whole film of its oxide, with fixed charge taken out (Adachi et al., ECS Transactions 11(4), 157, 2007).", "limits": "There is no silicon channel, gate metal or fixed charge, and the layer was put at the interface by hand. The potentials have no explicit long-range electrostatics. PET-MAD's energies favour large dipoles more than r²SCAN's do, so it probably exaggerates differences between layers. The slab's free faces can set its gap. The melt's height is fixed by an assumed volume for each oxide, which the added thickness mostly repeats.", "note": "This is one small glass. Its step scatters from glass to glass by 0.6 to 1.2 V, depending on the layer, so only the mean of many is a prediction. A state's shares are as the DFT code divides it among the atoms, and another division would give other shares.", "zero_of_the_shifts": "The blank only adds HfO₂ to HfO₂, which should shift nothing, yet its vacuum step lies 0.26 ± 0.05 V from that of the stack with no layer, for an unknown cause. So the zero of these shifts is unsure by about that much, and those from the blank were mostly more negative than the measured ones.", "threshold_shift_of_all_cells_V": {"mean": -1.13, "standard_error": 0.088, "cells": 126, "mean_from_the_stack_with_no_layer": -0.873}, "r2SCAN": {"vacuum_step_hafnia_less_silica_eV": -1.036, "slab_gap_eV": 3.941, "highest_filled_state_shares": {"O": 0.92, "Si": 0.05, "Hf": 0.0, "Ba": 0.03, "Sc": 0.0}, "lowest_empty_state_shares": {"O": 0.4, "Si": 0.0, "Hf": 0.59, "Ba": 0.0, "Sc": 0.0}, "threshold_shift_V": -0.382, "largest_force_left_eV_per_angstrom": 0.094, "dopants": {"Ba": {"effective_coordination_number": 5.72, "oxygen_bond_angstrom": 2.717, "share_of_its_oxygens_on_Si": 0.76, "share_of_its_oxygens_on_Hf": 0.41}, "Sc": {"effective_coordination_number": 4.64, "oxygen_bond_angstrom": 2.074, "share_of_its_oxygens_on_Si": 0.6, "share_of_its_oxygens_on_Hf": 0.4}}, "Si_O_Si_bridges": 38, "oxygens_on_one_Si": 20, "O_O_bonds": 0}, "structure_from_the_learned_potentials": {"cell_angstrom": [10.5, 10.5, 30.0], "elements": "O O O O O O Si O O O O O Si Si O O Si O O Si O O Si Si O O O Si O Si Si O O O O O Si O O O Si O O Si Si Si O Si Si Si Si Si O O Si Si O O O O O Si O O Si O O O O O O O Hf O Hf Hf O Hf Hf Hf O Hf O O O O O O O Hf Hf O Hf Hf O O O O Hf O O O Hf O O O O Hf O O O O O Hf O O O Hf Hf Hf O Hf O O O Hf Hf O O O O O O O O O O Hf Hf O O O Hf O O O Ba Ba O O Sc O O Ba Sc O O O Ba Ba Ba", "tags": "11011101000011110100001111110101011001101010001011111001111110011000000121112121222212212121211121221121211211122111211112222122112212222121112211111111111111111", "positions_angstrom": [[6.412, 0.37, 10.887], [7.958, 9.247, 13.196], [5.738, 10.232, 6.584], [2.084, 2.035, 13.609], [3.43, 4.414, 13.583], [4.523, 2.493, 10.256], [6.43, 6.566, 7.812], [10.103, 6.344, 14.49], [1.25, 0.537, 7.697], [0.655, 1.933, 5.577], [3.642, 8.702, 7.022], [6.142, 5.999, 9.334], [6.772, 0.612, 15.979], [5.176, 6.91, 10.352], [10.06, 1.348, 9.357], [3.307, 2.898, 15.823], [0.728, 7.141, 8.213], [2.146, 1.753, 9.842], [9.621, 7.134, 5.666], [8.644, 1.46, 8.551], [10.139, 5.967, 7.971], [3.02, 0.403, 5.904], [3.288, 2.925, 14.187], [6.459, 8.927, 13.823], [6.149, 8.604, 18.5], [6.93, 2.628, 12.335], [6.099, 7.403, 13.908], [0.093, 6.064, 12.999], [0.461, 9.756, 5.471], [2.997, 6.684, 16.792], [0.999, 1.764, 8.734], [4.703, 6.092, 11.643], [2.16, 6.698, 7.561], [0.856, 7.368, 9.815], [8.737, 0.927, 11.846], [4.944, 6.432, 7.098], [1.363, 0.512, 6.081], [7.775, 2.261, 9.716], [7.792, 7.425, 16.41], [7.773, 0.113, 8.325], [3.75, 1.2, 9.849], [8.379, 9.39, 6.155], [6.926, 1.884, 14.925], [7.14, 9.61, 7.212], [4.124, 10.233, 6.962], [3.674, 7.267, 7.733], [5.736, 0.903, 17.183], [10.28, 2.947, 6.562], [0.091, 7.656, 11.22], [7.279, 7.591, 17.887], [9.238, 9.991, 12.456], [7.392, 1.604, 11.153], [6.14, 4.272, 14.305], [0.056, 8.493, 7.618], [9.87, 8.713, 6.165], [5.301, 9.804, 11.322], [9.88, 9.112, 11.236], [1.151, 7.356, 12.472], [4.659, 2.107, 13.694], [2.436, 8.162, 16.37], [6.343, 9.748, 15.223], [9.252, 5.818, 6.614], [8.962, 2.128, 7.1], [5.782, 8.375, 10.75], [6.142, 2.753, 13.77], [9.746, 4.379, 5.97], [3.961, 7.389, 9.328], [6.796, 8.162, 7.875], [7.65, 5.815, 7.02], [4.055, 0.388, 8.455], [0.745, 3.134, 7.877], [10.358, 10.292, 13.562], [5.263, 6.65, 22.998], [8.517, 6.822, 20.937], [5.038, 0.126, 18.979], [9.374, 1.705, 17.607], [5.262, 2.766, 24.472], [7.269, 9.017, 20.412], [3.512, 4.062, 24.102], [1.706, 9.386, 17.924], [1.763, 2.767, 24.474], [7.014, 9.314, 24.099], [0.013, 0.284, 22.713], [7.012, 2.813, 22.517], [0.479, 7.775, 18.167], [5.265, 8.019, 24.47], [5.262, 10.459, 24.524], [5.125, 1.593, 20.712], [3.51, 2.812, 22.517], [1.979, 5.445, 19.145], [3.513, 9.313, 24.099], [9.205, 9.492, 20.79], [7.01, 4.063, 24.102], [10.301, 3.694, 20.603], [4.167, 6.142, 15.83], [0.193, 2.437, 19.125], [3.513, 0.285, 22.71], [6.952, 6.044, 18.413], [8.76, 6.649, 23.0], [0.016, 8.063, 22.513], [3.527, 9.268, 18.762], [8.987, 1.686, 20.927], [0.013, 9.31, 24.1], [1.784, 1.429, 20.949], [3.514, 5.535, 22.712], [10.454, 5.448, 19.458], [5.184, 9.38, 20.71], [1.762, 6.649, 22.997], [3.381, 1.351, 18.728], [1.821, 4.118, 20.753], [10.368, 0.059, 18.322], [8.763, 8.018, 24.47], [8.762, 10.46, 24.529], [7.112, 2.388, 20.227], [3.059, 3.797, 18.599], [0.022, 2.756, 16.43], [0.013, 2.81, 22.52], [0.09, 0.436, 20.299], [10.272, 7.752, 20.058], [3.313, 2.667, 20.298], [1.262, 9.298, 20.091], [5.264, 1.4, 22.999], [3.514, 8.062, 22.515], [1.762, 5.208, 24.525], [5.262, 5.209, 24.526], [6.908, 5.524, 20.324], [1.762, 1.399, 23.001], [8.764, 2.768, 24.474], [8.324, 4.134, 20.633], [5.745, 3.94, 19.93], [8.759, 5.209, 24.528], [7.011, 5.535, 22.712], [1.942, 6.871, 20.724], [7.016, 8.063, 22.514], [1.762, 8.017, 24.468], [7.015, 0.287, 22.711], [1.763, 10.458, 24.527], [3.764, 7.956, 20.299], [0.012, 4.063, 24.103], [5.273, 9.683, 12.944], [5.292, 6.691, 20.861], [8.484, 8.137, 18.876], [8.764, 1.4, 23.002], [0.01, 5.535, 22.714], [9.544, 6.524, 11.746], [7.075, 0.369, 19.625], [9.662, 5.399, 16.8], [10.118, 2.543, 13.716], [0.61, 4.598, 12.668], [8.323, 0.444, 16.433], [4.924, 5.815, 13.847], [3.842, 10.418, 10.931], [1.815, 0.34, 16.535], [9.701, 8.764, 15.614], [2.098, 2.22, 17.188], [3.499, 6.72, 18.475], [1.772, 5.608, 17.059], [7.843, 2.741, 18.334], [5.388, 4.04, 17.139], [2.59, 10.04, 14.012], [2.814, 4.302, 11.09]]}, "structure_after_r2SCAN": {"cell_angstrom": [10.5, 10.5, 30.0], "elements": "O O O O O O Si O O O O O Si Si O O Si O O Si O O Si Si O O O Si O Si Si O O O O O Si O O O Si O O Si Si Si O Si Si Si Si Si O O Si Si O O O O O Si O O Si O O O O O O O Hf O Hf Hf O Hf Hf Hf O Hf O O O O O O O Hf Hf O Hf Hf O O O O Hf O O O Hf O O O O Hf O O O O O Hf O O O Hf Hf Hf O Hf O O O Hf Hf O O O O O O O O O O Hf Hf O O O Hf O O O Ba Ba O O Sc O O Ba Sc O O O Ba Ba Ba", "tags": "11011101000011110100001111110101011001101010001011111001111110011000000121112121222212212121211121221121211211122111211112222122112212222121112211111111111111111", "positions_angstrom": [[6.494, 0.448, 10.885], [8.141, 9.284, 13.07], [5.738, 10.232, 6.584], [2.32, 2.073, 13.458], [3.699, 4.404, 13.378], [4.553, 2.519, 10.179], [6.43, 6.566, 7.812], [10.3, 6.153, 14.379], [1.25, 0.537, 7.697], [0.655, 1.933, 5.577], [3.642, 8.702, 7.022], [6.142, 5.999, 9.334], [7.115, 0.587, 15.813], [5.229, 6.989, 10.317], [10.064, 1.33, 9.343], [3.573, 2.972, 15.661], [0.728, 7.141, 8.213], [2.156, 1.745, 9.833], [9.621, 7.134, 5.666], [8.644, 1.46, 8.551], [10.139, 5.967, 7.971], [3.02, 0.403, 5.904], [3.537, 2.944, 14.03], [6.679, 8.904, 13.728], [6.533, 8.562, 18.323], [7.075, 2.761, 12.223], [6.403, 7.365, 13.783], [0.236, 6.039, 12.857], [0.461, 9.756, 5.471], [3.33, 6.67, 16.605], [0.999, 1.764, 8.734], [4.784, 6.226, 11.635], [2.16, 6.698, 7.561], [0.918, 7.362, 9.795], [8.842, 1.004, 11.766], [4.944, 6.432, 7.098], [1.363, 0.512, 6.081], [7.801, 2.328, 9.653], [8.155, 7.439, 16.197], [7.773, 0.113, 8.325], [3.766, 1.221, 9.835], [8.379, 9.39, 6.155], [7.244, 1.84, 14.738], [7.14, 9.61, 7.212], [4.124, 10.233, 6.962], [3.674, 7.267, 7.733], [6.115, 0.938, 17.028], [10.28, 2.947, 6.562], [0.15, 7.713, 11.18], [7.671, 7.578, 17.683], [9.384, 10.076, 12.347], [7.488, 1.677, 11.103], [6.371, 4.253, 14.272], [0.056, 8.493, 7.618], [9.87, 8.713, 6.165], [5.405, 9.856, 11.28], [9.981, 9.179, 11.117], [1.21, 7.426, 12.431], [4.906, 2.074, 13.615], [2.787, 8.146, 16.162], [6.575, 9.732, 15.121], [9.252, 5.818, 6.614], [8.962, 2.128, 7.1], [5.856, 8.466, 10.597], [6.372, 2.757, 13.692], [9.746, 4.379, 5.97], [3.961, 7.389, 9.328], [6.796, 8.162, 7.875], [7.65, 5.815, 7.02], [4.055, 0.388, 8.455], [0.745, 3.134, 7.877], [10.538, 10.376, 13.412], [5.706, 6.618, 22.771], [8.951, 6.787, 20.715], [5.432, 0.115, 18.794], [9.751, 1.638, 17.39], [5.705, 2.734, 24.244], [7.691, 9.001, 20.198], [3.955, 4.03, 23.874], [2.121, 9.377, 17.718], [2.206, 2.735, 24.247], [7.457, 9.281, 23.872], [0.456, 0.251, 22.486], [7.455, 2.78, 22.29], [0.871, 7.776, 17.965], [5.708, 7.986, 24.242], [5.705, 10.427, 24.296], [5.553, 1.571, 20.493], [3.954, 2.78, 22.289], [2.39, 5.424, 18.96], [3.956, 9.281, 23.872], [9.631, 9.457, 20.583], [7.453, 4.03, 23.874], [10.743, 3.642, 20.382], [4.482, 6.116, 15.644], [0.635, 2.421, 18.862], [3.956, 0.252, 22.482], [7.398, 6.014, 18.201], [9.204, 6.617, 22.772], [0.459, 8.031, 22.286], [3.95, 9.243, 18.544], [9.432, 1.66, 20.691], [0.456, 9.278, 23.873], [2.198, 1.416, 20.73], [3.957, 5.503, 22.485], [10.877, 5.426, 19.276], [5.608, 9.36, 20.516], [2.205, 6.616, 22.77], [3.766, 1.324, 18.54], [2.246, 4.094, 20.56], [10.759, 0.015, 18.123], [9.206, 7.986, 24.243], [9.205, 10.427, 24.301], [7.549, 2.361, 19.996], [3.463, 3.779, 18.406], [0.352, 2.707, 16.209], [0.456, 2.778, 22.292], [0.519, 0.392, 20.087], [10.689, 7.724, 19.844], [3.738, 2.644, 20.09], [1.694, 9.275, 19.882], [5.707, 1.367, 22.771], [3.957, 8.03, 22.287], [2.205, 5.176, 24.297], [5.705, 5.176, 24.299], [7.352, 5.488, 20.112], [2.205, 1.367, 22.774], [9.207, 2.736, 24.247], [8.766, 4.093, 20.41], [6.184, 3.911, 19.718], [9.202, 5.176, 24.3], [7.454, 5.503, 22.484], [2.389, 6.848, 20.522], [7.459, 8.031, 22.286], [2.205, 7.985, 24.241], [7.458, 0.255, 22.484], [2.206, 10.426, 24.299], [4.211, 7.935, 20.074], [0.454, 4.03, 23.876], [5.431, 9.617, 12.882], [5.73, 6.658, 20.636], [8.885, 8.12, 18.659], [9.208, 1.368, 22.775], [0.453, 5.503, 22.486], [9.615, 6.57, 11.7], [7.501, 0.347, 19.406], [9.959, 5.309, 16.718], [10.371, 2.609, 13.563], [0.812, 4.639, 12.366], [8.673, 0.383, 16.224], [5.18, 5.811, 13.717], [3.925, 10.47, 10.95], [2.2, 0.35, 16.355], [10.092, 8.668, 15.378], [2.43, 2.237, 17.044], [3.894, 6.702, 18.248], [2.113, 5.598, 16.89], [8.271, 2.737, 18.103], [5.728, 4.05, 16.968], [2.838, 10.105, 13.85], [2.971, 4.412, 10.921]]}, "run_times": ["melt and quench of 2 cells with the learned potential PET-MAD, 64 runs (161 atoms): 2,143 to 4,355 s each on 4 vCPUs (AMD EPYC, Intel Xeon).", "r²SCAN relaxation, 127 runs (161 atoms): 105 to 1,159 s each on 16 vCPUs (AMD EPYC, Intel Xeon).", "HSE06 single point, 4 runs (161 atoms): 403 to 1,160 s each on 16 vCPUs (AMD EPYC, Intel Xeon)."]}